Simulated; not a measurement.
{"material": "amorphous Ta₈₇Hf₁₃ oxide", "family": "optical oxide films and glasses", "design": {"base": "Ta", "second": "Hf", "second_percent": 13, "third": null, "third_percent": 0, "fourth": null, "fourth_percent": 0}, "nominal_atomic_percent": {"Hf": 3.78, "O": 70.89, "Ta": 25.33}, "method": "The learned potential PET-MAD-S 1.6 cooled 6 melts of about 102 atoms (starting temperature 3800 to 4500 K) at 84 to 99 K/ps, with its pressure corrected to DFT's, to 45% of their starting temperature, and then to 300 K in a few ps. r²SCAN+rVV10 then relaxed each glass's atoms and volume at 0 K. Springs kept the hot anions from pairing. So fast a quench leaves more disorder than a real glass has, and the composition may really crystallise or unmix. VASP then calculated the cells in r²SCAN+rVV10 at one k-point, without spin. A cell counts as relaxed if no force is over 0.15 eV/Å. A learned potential proposes how the ions follow a strain or a field, and directions in which it slides are pinned. That can leave one cell's modulus a fifth too high. The moduli are Voigt's averages, an upper bound. Neighbours are counted within 1.32 times the cation's usual distance to its three nearest anions, and their means are over the cations. The mean bond length averages each kind of bond's median. The formation energy is from the elements' crystals and molecules, whose runs had their own cutoff and k-meshes, with no correction. The electrons' responses are plain r²SCAN's. The spectrum is of independent electrons on a finer mesh, with the empty bands raised by HSE06's shift. Tauc's line is fitted where α is 30,000 to 200,000 per cm, and no gap is given where it ends well below the cells' lowest transitions. The index is at 633 nm, from ε∞ in a finite field, with that spectrum's dispersion.", "check_against_measurements": {"summary": "Against measurements on dense films and bulk glasses of oxides and oxynitrides, this method's mean error, and its root-mean-square error in a change, were: density 1% low and 5% (45 cases); Young's modulus 18% low and 21% (29 cases); index 1% high and 3% (34 cases); dielectric constant κ 3% low and 37% (76 cases); Tauc gap 13% low and 23% (31 cases, and 1 with no value). Over amorphous materials of all sorts, they were 1% high and 2% for 50 bond lengths, and 1% high and 13% for 53 coordination numbers. No formation energy or thermal conductivity was compared.", "properties": {"density": {"bar": "met", "least_change_taken_as_resolved": "12%"}, "Young's modulus": {"bar": "missed, with an error in a change of 21% (23% among films), against a bar of 11% and 64% for predicting no change", "least_change_taken_as_resolved": "26%"}, "refractive index": {"bar": "missed, with an error in a change of 4.1% among films, against a bar of 3.5% and 19% for predicting no change", "least_change_taken_as_resolved": "7%"}, "dielectric constant κ": {"bar": "missed, with an error in a change of 37% (45% among films), against a bar of 15% and 90% for predicting no change", "least_change_taken_as_resolved": "57%"}, "Tauc gap": {"bar": "missed, with an error in a change of 23%, against a bar of 9% and 39% for predicting no change", "least_change_taken_as_resolved": "26%"}, "mean bond length": {"bar": "missed, with an error in a change of 2.7% among films, against a bar of 2% and 22% for predicting no change", "least_change_taken_as_resolved": "4%"}, "mean coordination number": {"bar": "missed, with an error in a change of 13% (15% among films), against a bar of 10% and 69% for predicting no change", "least_change_taken_as_resolved": "17%"}}}, "density_g_per_cm3": {"mean": 7.648, "standard_error": 0.184, "cells": 6}, "youngs_modulus_gpa": {"mean": 96.967, "standard_error": 8.739, "cells": 6}, "refractive_index": {"mean": 2.115, "standard_error": 0.014, "cells": 4}, "static_dielectric_constant": {"mean": 19.162, "standard_error": 0.769, "cells": 4}, "tauc_gap_ev": {"mean": 4.644, "standard_error": 0.034, "cells": 4}, "mean_coordination": {"mean": 5.771, "standard_error": 0.05, "cells": 6}, "mean_bond_length_angstrom": {"mean": 1.981, "standard_error": 0.004, "cells": 6}, "formation_energy_ev_per_atom": {"mean": -3.098, "standard_error": 0.008, "cells": 6}, "reuss_lower_bound_on_youngs_modulus_gpa": 81.976, "neighbours": {"Hf": {"O": {"number": 6.174, "median_distance_angstrom": 2.093}}, "O": {"Hf": {"number": 0.326, "median_distance_angstrom": 2.093}, "Ta": {"number": 2.044, "median_distance_angstrom": 1.964}}, "Ta": {"O": {"number": 5.712, "median_distance_angstrom": 1.964}}}, "spectrum": {"note": "Near and below the gap it includes the defect states that so fast a quench leaves.", "photon_energy_ev": [3.6, 4.1, 4.6, 5.1, 5.6, 6.1, 6.6, 7.1, 7.6], "epsilon_2": [0.0, 0.0, 0.014, 0.581, 2.308, 4.396, 5.378, 5.593, 5.276]}, "notes_on_the_results": {"remarks": ["HSE06's highest filled and lowest empty levels at Γ, which may be a defect's, lie 4.56, 4.68, 4.67, 4.74 eV apart in the cells. It puts the six levels on each side of the gap 1.06 eV further apart, on average, than r²SCAN does.", "Tauc's line is fitted to the cells' mean r²SCAN spectrum of independent electrons, raised by that much, where α is 30,000 to 200,000 cm⁻¹. α first reaches 10,000 cm⁻¹ at 4.80 eV and 100,000 cm⁻¹ at 5.30 eV.", "The cells' own indices are 2.143, 2.080, 2.108, 2.130, and those cells' mean density is 7.839 g/cm³."]}, "run_times": ["melt and quench on the learned potential PET-MAD-S 1.6 (with VASP's single points, to correct its pressure), 6 runs (100 to 103 atoms): 5,307 to 13,793 s each on 4 vCPUs (AMD EPYC).", "r²SCAN+rVV10 relaxation in VASP, 6 runs (100 to 103 atoms): 647 to 2,402 s each on 16 vCPUs (AMD EPYC, Intel Xeon).", "r²SCAN response to a field in VASP, 4 runs (103 atoms): 2,523 to 3,669 s each on 16 vCPUs (AMD EPYC).", "r²SCAN+rVV10 force constants in VASP, 4 runs (103 atoms): 823 to 1,064 s each on 16 vCPUs (AMD EPYC).", "r²SCAN+rVV10 elastic constants in VASP, 6 runs (100 to 103 atoms): 1,241 to 3,061 s each on 16 vCPUs (AMD EPYC, Intel Xeon).", "HSE06 levels in VASP, 4 runs (103 atoms): 302 to 491 s each on 16 vCPUs (AMD EPYC).", "r²SCAN optical spectrum in VASP, 4 runs (103 atoms): 450 to 1,815 s each on 16 vCPUs (AMD EPYC).", "r²SCAN response to a field in VASP (again, by damped steps, as the Born charges had missed their sum rule) (103 atoms): 6,107 s on 16 vCPUs (AMD EPYC)."]}